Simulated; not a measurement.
{"material": "Zr(0001) on Ti-ended Ti₅Si₃(0001) (Mn₅Si₃ structure)", "family": "metal films on ceramics with which they would react", "design": {"metal": "Zr(0001)", "substrate": "Ti5Si3(0001):Ti"}, "interface": "Zr(0001) on Ti-ended Ti₅Si₃(0001) (Mn₅Si₃ structure)", "metal_structure": "hcp", "model": "A clean film on a clean face, at 0 K. It is strained to a common cell with at least six of its atoms to a layer, and never to a smaller one or a multiple of that, even where the two lattices match, so it usually meets the face at many different sites. The work of adhesion is the work to part them, or twice the metal's surface energy if that is less. The contact angle follows from it by the Young–Dupré equation.", "method": "r²SCAN+rVV10 with PAW at 450 eV, in the DFT code. The learned potential PET-MAD searched for the face's reconstruction and the film's placing, and DFT relaxed the lowest that it found, with the ceramic's lower half held and the film's outer layers rigid. There is no dipole correction. Each material's crystal and surface energy, and an insulator's band edges, were calculated once beforehand, and aren't among this design's timed runs.", "check_against_measurements": {"summary": "This method failed its check. On 45 pairs that would react, changes in the work of adhesion were 1.3 J/m² from those of liquid drops, mostly read at second hand, where 0.45 was allowed and predicting none gives 0.94. Under half of the large changes had the right sign. The drops' works were divided by 0.78, for temperature. A real drop lies on the products of its reaction, while this film lies on the unreacted crystal. The angle was not scored, and the height and any barrier are unchecked.", "properties": {}}, "warnings": ["This face's ending names its highest atoms, or an ionic crystal's highest cation, which needn't make up its whole outer plane."], "work_of_adhesion_J_per_m2": 3.3, "work_to_part_J_per_m2": 3.3, "work_to_part_before_sides_relax_J_per_m2": 3.79, "work_to_part_by_PET_MAD_J_per_m2": 2.92, "given_back_as_sides_relax_J_per_m2": {"film": 0.37, "ceramic": 0.12}, "contact_angle_degrees": 46, "metal_surface_energy_J_per_m2": 1.95, "ceramic_surface_energy_mean_of_both_faces_J_per_m2": 2.35, "first_layer_above_highest_ceramic_atom_angstrom": 1.53, "first_layer_to_nearest_ceramic_atom": {"Zr–Ti": {"least_angstrom": 2.46, "mean_angstrom": 2.76, "film_atoms": 16, "film_atoms_near_the_least": 10, "near_means_within_angstrom": 0.35}, "Zr–Si": {"least_angstrom": 2.9, "mean_angstrom": 3.17, "film_atoms": 16, "film_atoms_near_the_least": 12, "near_means_within_angstrom": 0.35}}, "in_the_top_angstrom_of_a_cell_of_the_bare_face": "2 Ti", "area_angstrom2": 143.5, "film_principal_strains": [-0.0048, -0.0048], "angle_as_laid_between_film_shortest_in_plane_bond_and_face_shortest_repeat_degrees": 30.0, "k_mesh": [3, 3, 1], "crystals": ["Ti₅Si₃ is indexed in P63/mcm, with a = 7.432 Å, c = 5.100 Å, as DFT relaxed it. It started from the Crystallography Open Database's entry 1541130, which PET-MAD relaxed first."], "structure_relaxed_by_PET_MAD": {"cell_angstrom": [[0.0, -12.872, 0.0], [11.148, -6.436, 0.0], [0.0, 0.0, 29.509]], "elements": ["Ti", "Ti", "Ti", "Ti", "Ti", "Ti", "Ti", "Ti", "Ti", "Si", "Si", "Si", "Si", "Si", "Si", "Si", "Si", "Si", "Ti", "Ti", "Ti", "Ti", "Ti", "Ti", "Ti", "Ti", "Ti", "Ti", "Ti", "Ti", "Ti", "Ti", "Ti", "Si", "Si", "Si", "Si", "Si", "Si", "Si", "Si", "Si", "Ti", "Ti", "Ti", "Ti", "Ti", "Ti", "Ti", "Ti", "Ti", "Ti", "Ti", "Ti", "Ti", "Ti", "Ti", "Si", "Si", "Si", "Si", "Si", "Si", "Si", "Si", "Si", "Ti", "Ti", "Ti", "Ti", "Ti", "Ti", "Ti", "Ti", "Ti", "Ti", "Ti", "Ti", "Ti", "Ti", "Ti", "Si", "Si", "Si", "Si", "Si", "Si", "Si", "Si", "Si", "Ti", "Ti", "Ti", "Ti", "Ti", "Ti", "Zr", "Zr", "Zr", "Zr", "Zr", "Zr", "Zr", "Zr", "Zr", "Zr", "Zr", "Zr", "Zr", "Zr", "Zr", "Zr", "Zr", "Zr", "Zr", "Zr", "Zr", "Zr", "Zr", "Zr", "Zr", "Zr", "Zr", "Zr", "Zr", "Zr", "Zr", "Zr", "Zr", "Zr", "Zr", "Zr", "Zr", "Zr", "Zr", "Zr", "Zr", "Zr", "Zr", "Zr", "Zr", "Zr", "Zr", "Zr", "Zr", "Zr", "Zr", "Zr", "Zr", "Zr", "Zr", "Zr", "Zr", "Zr", "Zr", "Zr", "Zr", "Zr", "Zr", "Zr"], "positions_angstrom": [[1.872, -12.871, 5.673], [9.304, -12.871, 5.673], [5.588, -6.435, 5.673], [2.779, -8.059, 5.672], [10.211, -8.059, 5.672], [6.495, -14.495, 5.672], [6.495, -11.248, 5.672], [2.78, -4.812, 5.672], [10.211, -17.684, 5.672], [4.559, -12.871, 5.5], [0.844, -6.435, 5.5], [8.275, -6.435, 5.5], [1.438, -10.383, 5.5], [8.869, -10.383, 5.5], [5.153, -3.947, 5.5], [5.153, -8.924, 5.503], [1.437, -2.487, 5.503], [8.869, -15.36, 5.503], [3.716, -10.727, 6.614], [0.0, -4.291, 6.614], [7.432, -17.163, 6.614], [0.002, -8.58, 6.614], [7.434, -8.58, 6.614], [3.718, -15.016, 6.614], [5.597, -12.871, 8.087], [1.881, -6.435, 8.087], [9.313, -6.435, 8.087], [0.918, -11.282, 8.088], [8.35, -11.282, 8.088], [4.634, -4.845, 8.088], [4.635, -8.026, 8.089], [0.919, -1.59, 8.089], [8.351, -14.462, 8.089], [2.946, -12.872, 8.052], [10.378, -12.872, 8.052], [6.662, -6.436, 8.052], [2.244, -8.986, 8.053], [9.676, -8.986, 8.053], [5.96, -15.422, 8.053], [5.96, -10.321, 8.052], [2.244, -3.885, 8.052], [9.676, -16.757, 8.052], [-0.0, -8.581, 9.327], [7.432, -8.581, 9.327], [3.716, -2.145, 9.327], [3.716, -10.727, 9.327], [-0.0, -4.291, 9.327], [7.432, -4.291, 9.327], [1.886, -12.872, 10.639], [9.258, -12.88, 10.603], [5.573, -6.444, 10.643], [2.796, -8.023, 10.582], [10.227, -8.041, 10.642], [6.505, -14.502, 10.631], [6.509, -11.265, 10.641], [2.779, -4.843, 10.586], [10.244, -17.724, 10.569], [4.538, -12.891, 10.621], [0.781, -6.419, 10.608], [8.218, -6.436, 10.623], [1.49, -10.347, 10.624], [8.879, -10.333, 10.599], [5.15, -3.922, 10.612], [5.189, -8.97, 10.626], [1.487, -2.523, 10.654], [8.878, -15.428, 10.633], [3.778, -10.783, 11.926], [11.104, -10.674, 11.895], [7.333, -4.275, 11.949], [-0.001, -8.571, 11.837], [7.448, -8.586, 11.968], [3.791, -15.012, 11.99], [5.664, -12.874, 13.159], [1.876, -6.488, 13.113], [9.276, -6.392, 13.085], [0.921, -11.294, 13.13], [8.437, -11.247, 13.114], [4.616, -4.843, 13.22], [4.614, -8.1, 13.122], [0.937, -1.568, 13.188], [8.358, -14.461, 13.149], [2.976, -12.89, 13.369], [10.396, -12.866, 13.103], [6.593, -6.46, 13.315], [2.23, -9.001, 13.041], [9.699, -8.913, 13.376], [5.91, -15.401, 13.659], [6.027, -10.358, 13.354], [2.244, -3.958, 13.069], [9.692, -16.756, 13.018], [11.14, -15.05, 14.268], [7.433, -8.554, 14.612], [3.445, -2.303, 14.542], [3.608, -10.668, 14.406], [0.136, -4.297, 14.409], [7.599, -4.268, 14.409], [13.535, -24.576, 15.841], [9.728, -23.008, 16.372], [7.443, -21.439, 17.153], [16.085, -26.111, 15.769], [12.718, -21.77, 16.554], [10.258, -20.133, 15.739], [7.641, -18.602, 16.469], [16.241, -23.077, 16.326], [12.907, -18.676, 15.93], [10.195, -16.915, 16.04], [7.511, -14.774, 16.05], [15.784, -19.607, 16.187], [13.302, -27.827, 16.011], [10.22, -26.005, 16.026], [7.206, -24.593, 15.734], [16.092, -29.191, 16.407], [13.981, -26.306, 18.705], [11.36, -24.62, 18.653], [8.446, -23.26, 19.046], [16.554, -27.888, 19.051], [14.09, -23.136, 18.864], [11.048, -21.465, 18.89], [8.538, -19.702, 19.064], [16.826, -24.772, 18.844], [14.003, -19.883, 18.833], [11.212, -18.297, 18.702], [8.387, -16.55, 18.752], [16.834, -21.409, 18.84], [13.896, -29.634, 18.652], [11.187, -27.894, 18.588], [8.463, -26.246, 18.719], [16.809, -31.082, 18.804], [13.067, -24.685, 21.44], [10.28, -23.076, 21.44], [7.493, -21.467, 21.44], [15.854, -26.294, 21.44], [13.067, -21.467, 21.44], [10.28, -19.858, 21.44], [7.493, -18.249, 21.44], [15.854, -23.076, 21.44], [13.067, -18.249, 21.44], [10.28, -16.64, 21.44], [7.493, -15.031, 21.44], [15.854, -19.858, 21.44], [13.067, -27.903, 21.44], [10.28, -26.294, 21.44], [7.493, -24.685, 21.44], [15.854, -29.512, 21.44], [13.996, -26.294, 24.009], [11.209, -24.685, 24.009], [8.422, -23.076, 24.009], [16.783, -27.903, 24.009], [13.996, -23.076, 24.009], [11.209, -21.467, 24.009], [8.422, -19.858, 24.009], [16.783, -24.685, 24.009], [13.996, -19.858, 24.009], [11.209, -18.249, 24.009], [8.422, -16.64, 24.009], [16.783, -21.467, 24.009], [13.996, -29.512, 24.009], [11.209, -27.903, 24.009], [8.422, -26.294, 24.009], [16.783, -31.121, 24.009]]}, "structure_relaxed_by_DFT": {"cell_angstrom": [[0.0, -12.872, 0.0], [11.148, -6.436, 0.0], [0.0, 0.0, 29.509]], "elements": ["Ti", "Ti", "Ti", "Ti", "Ti", "Ti", "Ti", "Ti", "Ti", "Si", "Si", "Si", "Si", "Si", "Si", "Si", "Si", "Si", "Ti", "Ti", "Ti", "Ti", "Ti", "Ti", "Ti", "Ti", "Ti", "Ti", "Ti", "Ti", "Ti", "Ti", "Ti", "Si", "Si", "Si", "Si", "Si", "Si", "Si", "Si", "Si", "Ti", "Ti", "Ti", "Ti", "Ti", "Ti", "Ti", "Ti", "Ti", "Ti", "Ti", "Ti", "Ti", "Ti", "Ti", "Si", "Si", "Si", "Si", "Si", "Si", "Si", "Si", "Si", "Ti", "Ti", "Ti", "Ti", "Ti", "Ti", "Ti", "Ti", "Ti", "Ti", "Ti", "Ti", "Ti", "Ti", "Ti", "Si", "Si", "Si", "Si", "Si", "Si", "Si", "Si", "Si", "Ti", "Ti", "Ti", "Ti", "Ti", "Ti", "Zr", "Zr", "Zr", "Zr", "Zr", "Zr", "Zr", "Zr", "Zr", "Zr", "Zr", "Zr", "Zr", "Zr", "Zr", "Zr", "Zr", "Zr", "Zr", "Zr", "Zr", "Zr", "Zr", "Zr", "Zr", "Zr", "Zr", "Zr", "Zr", "Zr", "Zr", "Zr", "Zr", "Zr", "Zr", "Zr", "Zr", "Zr", "Zr", "Zr", "Zr", "Zr", "Zr", "Zr", "Zr", "Zr", "Zr", "Zr", "Zr", "Zr", "Zr", "Zr", "Zr", "Zr", "Zr", "Zr", "Zr", "Zr", "Zr", "Zr", "Zr", "Zr", "Zr", "Zr"], "positions_angstrom": [[1.872, -12.871, 5.673], [9.304, -12.871, 5.673], [5.588, -6.435, 5.673], [2.779, -8.059, 5.672], [10.211, -8.059, 5.672], [6.495, -14.495, 5.672], [6.495, -11.248, 5.672], [2.78, -4.812, 5.672], [10.211, -17.684, 5.672], [4.559, -12.871, 5.5], [0.844, -6.435, 5.5], [8.275, -6.435, 5.5], [1.438, -10.383, 5.5], [8.869, -10.383, 5.5], [5.153, -3.947, 5.5], [5.153, -8.924, 5.503], [1.437, -2.487, 5.503], [8.869, -15.36, 5.503], [3.716, -10.727, 6.614], [0.0, -4.291, 6.614], [7.432, -17.163, 6.614], [0.002, -8.58, 6.614], [7.434, -8.58, 6.614], [3.718, -15.016, 6.614], [5.597, -12.871, 8.087], [1.881, -6.435, 8.087], [9.313, -6.435, 8.087], [0.918, -11.282, 8.088], [8.35, -11.282, 8.088], [4.634, -4.845, 8.088], [4.635, -8.026, 8.089], [0.919, -1.59, 8.089], [8.351, -14.462, 8.089], [2.946, -12.872, 8.052], [10.378, -12.872, 8.052], [6.662, -6.436, 8.052], [2.244, -8.986, 8.053], [9.676, -8.986, 8.053], [5.96, -15.422, 8.053], [5.96, -10.321, 8.052], [2.244, -3.885, 8.052], [9.676, -16.757, 8.052], [0.0, -8.581, 9.327], [7.432, -8.581, 9.327], [3.716, -2.145, 9.327], [3.716, -10.727, 9.327], [0.0, -4.291, 9.327], [7.432, -4.291, 9.327], [1.88, -12.859, 10.62], [9.255, -12.883, 10.56], [5.573, -6.44, 10.622], [2.796, -8.009, 10.557], [10.22, -8.042, 10.623], [6.504, -14.506, 10.622], [6.505, -11.264, 10.625], [2.765, -4.819, 10.616], [10.246, -17.723, 10.553], [4.534, -12.891, 10.626], [0.774, -6.416, 10.602], [8.226, -6.446, 10.591], [1.49, -10.335, 10.606], [8.881, -10.337, 10.581], [5.15, -3.921, 10.615], [5.187, -8.96, 10.589], [1.47, -2.504, 10.63], [8.884, -15.43, 10.612], [3.778, -10.757, 11.9], [11.139, -10.666, 11.892], [7.368, -4.313, 11.905], [0.001, -8.58, 11.822], [7.434, -8.587, 11.929], [3.739, -15.025, 11.966], [5.617, -12.895, 13.172], [1.866, -6.453, 13.079], [9.272, -6.39, 13.058], [0.919, -11.273, 13.082], [8.421, -11.259, 13.055], [4.613, -4.852, 13.175], [4.62, -8.098, 13.07], [0.94, -1.575, 13.187], [8.364, -14.47, 13.099], [2.944, -12.864, 13.323], [10.368, -12.891, 13.042], [6.598, -6.468, 13.331], [2.233, -8.971, 13.025], [9.684, -8.912, 13.344], [5.963, -15.424, 13.433], [6.019, -10.366, 13.36], [2.244, -3.919, 13.293], [9.702, -16.758, 13.022], [11.15, -15.026, 14.22], [7.437, -8.572, 14.578], [3.657, -2.161, 14.538], [3.599, -10.638, 14.37], [-0.012, -4.403, 14.358], [7.588, -4.265, 14.367], [13.406, -24.664, 15.862], [9.772, -22.994, 16.308], [7.444, -21.442, 17.138], [16.037, -26.17, 15.726], [12.718, -21.768, 16.332], [10.199, -20.11, 15.726], [7.59, -18.635, 16.323], [16.185, -23.157, 16.269], [12.848, -18.647, 15.862], [10.135, -16.888, 16.006], [7.306, -14.735, 15.917], [15.731, -19.493, 16.237], [13.29, -27.877, 15.987], [10.112, -26.044, 15.99], [7.25, -24.561, 15.718], [16.114, -29.168, 16.284], [13.999, -26.27, 18.616], [11.379, -24.644, 18.548], [8.471, -23.318, 18.952], [16.476, -27.901, 18.947], [14.019, -23.16, 18.723], [11.0, -21.499, 18.744], [8.534, -19.635, 18.954], [16.84, -24.801, 18.732], [13.911, -19.876, 18.714], [11.198, -18.333, 18.613], [8.27, -16.482, 18.576], [16.786, -21.397, 18.717], [13.864, -29.722, 18.501], [11.173, -27.896, 18.504], [8.343, -26.267, 18.616], [16.775, -31.006, 18.72], [13.04, -24.687, 21.349], [10.254, -23.078, 21.349], [7.467, -21.469, 21.349], [15.827, -26.296, 21.349], [13.04, -21.469, 21.349], [10.254, -19.86, 21.349], [7.467, -18.25, 21.349], [15.827, -23.078, 21.349], [13.04, -18.25, 21.349], [10.254, -16.642, 21.349], [7.467, -15.032, 21.349], [15.827, -19.86, 21.349], [13.04, -27.905, 21.349], [10.254, -26.296, 21.349], [7.467, -24.687, 21.349], [15.827, -29.514, 21.349], [13.97, -26.296, 23.918], [11.182, -24.687, 23.918], [8.396, -23.078, 23.918], [16.756, -27.905, 23.918], [13.97, -23.078, 23.918], [11.182, -21.469, 23.918], [8.396, -19.86, 23.918], [16.756, -24.687, 23.918], [13.97, -19.86, 23.918], [11.182, -18.25, 23.918], [8.396, -16.642, 23.918], [16.756, -21.469, 23.918], [13.97, -29.514, 23.918], [11.182, -27.905, 23.918], [8.396, -26.296, 23.918], [16.756, -31.123, 23.918]]}, "notes_on_the_results": {"warnings": ["By PET-MAD's energies of known phases, these two would react, by 0.08 eV an atom. This is their contact before any new phase has grown."]}, "run_times": ["search of a film's placings with PET-MAD (160 atoms): 89 s on 16 vCPUs (Intel Xeon).", "r²SCAN+rVV10 relaxation of a slab (160 atoms): 1,039 s on 60 vCPUs (Intel Xeon).", "r²SCAN+rVV10 relaxation of a slab, 4 runs (64 to 96 atoms): 119 to 2,598 s each on 16 vCPUs (AMD EPYC, Intel Xeon)."]}